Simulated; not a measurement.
{"formula": "Pd3P2S8", "space_group": "P-3m1", "property": "an insulator's quasiparticle gap, as photoemission measures it", "method": {"name": "G₀W₀, starting from the crystal as relaxed in r²SCAN+rVV10", "program": "dft", "settings": {"start": "PBE"}, "as_run": ["G₀W₀ from PBE, by the DFT code, on the structure that r²SCAN+rVV10 relaxed in the DFT code, with the screening's full dependence on frequency and without spin–orbit coupling or phonons."], "by_quantity": ["band gap, least direct gap: G₀W₀ from PBE"], "in_general": "One step of many-body perturbation theory corrects a starting functional's band edges for screened exchange and correlation. Excitons, phonons and spin–orbit coupling, which usually lower absorption edges, are left out. Started from r²SCAN it averaged 0.1 eV above 24 simple solids' measured gaps, and started from HSE06 0.3, scattering by 0.2. From r²SCAN, shallow filled d levels left gaps too narrow, by 1.4 eV in CuCl and 0.5 in ZnO, probably partly because our basis is incomplete. The DFT code calculates the quasiparticle levels. Our own scripts extrapolate them in plane waves and k-points, interpolate the corrections onto the crystal's denser bands, and for heavy atoms may estimate spin–orbit coupling from its effect in r²SCAN.", "caveats": ["One step of GW depends on its start. From PBE it usually leaves gaps too narrow, most with shallow filled d levels, or where it more than doubles PBE's gap."]}, "notes": ["G₀W₀ from PBE, by the DFT code, on the structure that r²SCAN+rVV10 relaxed in the DFT code, with the screening's full dependence on frequency and without spin–orbit coupling or phonons."], "values": {"band_gap_by_G₀W₀_from_PBE_in_eV": 2.46, "least_direct_gap_by_G₀W₀_from_PBE_in_eV": 2.56, "excess_of_the_least_direct_gap_over_the_band_gap_by_G₀W₀_from_PBE_in_eV": 0.11}, "structure": {"cell": {"a": 6.882, "c": 7.242}, "sites": [["Pd", "3e", 0.5, 0, 0], ["P", "2d", "1/3", "2/3", 0.3333], ["S", "2d", "1/3", "2/3", 0.5972], ["S", "6i", 0.1794, 0.8206, 0.1872]], "relaxed_in": "r²SCAN+rVV10", "starting_structure": "a measured one from the Crystallography Open Database"}, "notes_on_the_results": {"notes": ["Band gap by G₀W₀: 2.46 eV, indirect, from A to K. The least direct gap is 2.56 eV, at K.", "In PBE, G₀W₀'s two edge states lie 1.47 eV apart. With bare exact exchange in place of PBE's exchange and correlation they would lie 8.9 eV apart, so screening takes back 6.5 eV. The quasiparticles' weights Z are 0.71 at the top and 0.73 at the bottom.", "Convergence: 18 k-points, with the screening and the empty bands cut off at 100 eV, give an unconverged 2.38 eV. Extrapolating the mesh, from 8 and 18 points, changes that by +0.01 eV. Extrapolating the basis, by runs with harder PAW files and cutoffs of up to 260 eV on a coarser mesh, and by a remainder that is fitted to higher cutoffs in small cells, changes it by +0.07 eV. The numerical error is about ±0.06 eV, mostly from the basis.", "Spin–orbit coupling narrows r²SCAN's gap by 0.07 eV."], "on_the_method": {"caveats": ["The numerical error is about ±0.06 eV, mostly from the basis."], "uncertainty_of_the_calculation": {"band gap": "0.06 eV"}}}, "run_times": {"this_calculation": ["G₀W₀@PBE quasiparticle energies with their ground state, 5 runs (13 atoms): from 1.8 min (2×2×2 k-mesh, 730 bands, 100 eV screening cutoff) to 20 min (6 k-points, 1,485 bands, 165 eV screening cutoff) on 4 vCPUs (AMD EPYC), summing to 32 min.", "G₀W₀@PBE quasiparticle energies with their ground state (13 atoms, 6 k-points, 2,883 bands, 260 eV screening cutoff): 27 min on 16 vCPUs (Intel Xeon).", "r²SCAN+rVV10 single point with band energies (13 atoms, 48 k-points, bands at 3 k-points): 6 s on 4 vCPUs (AMD EPYC).", "r²SCAN single point, 2 runs (13 atoms): 10 s (48 k-points) and 12 s (144 k-points) on 4 vCPUs (AMD EPYC).", "r²SCAN single point with band energies, 2 runs (13 atoms, 48 k-points): 9 s (bands at 19 k-points) and 13 s (bands at 40 k-points) on 4 vCPUs (AMD EPYC).", "r²SCAN+SOC single point with band energies (13 atoms, 48 k-points, with a search for the band edges over many further k-points): 10 s on 16 vCPUs (AMD EPYC).", "Together these used 9.5 vCPU-hours."]}}